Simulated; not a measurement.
{"formula": "SrMn2AsN2", "space_group": "P-1", "property": "band gap", "method": {"name": "HSE06, without phonons or spin–orbit coupling", "program": "dft", "known_error": "In our tests on 44 magnetic insulators of 3d metals, HSE06 missed the measured gap, mostly an edge of absorption, by 0.7 eV on average, and was usually too wide."}, "notes": ["HSE06 can hold up moments and open a false gap in a compound that is really a metal, as many with one d electron or a mixed valence are.", "Coordinates of k are in the reciprocal axes of the conventional cell.", "The remaining notes are on the crystal's structure and ground state.", "r²SCAN can choose the wrong magnetic order, or give one to a crystal that really has none."], "caution": "The crystal's structure or ground state is in some doubt; see the notes after the results.", "values": {"band_gap_eV": 0.67, "gap_type": "indirect", "valence_top_at": "zone-boundary point k = (−0.5, 0.5, 0.5)", "conduction_bottom_at": "zone-boundary point k = (0.5, 0, 0)", "least_direct_gap_eV": 0.78, "least_direct_gap_at": "zone-boundary point k = (0.5, −0.5, 0)"}, "structure": {"cell": {"a": 5.453, "b": 6.851, "c": 7.036, "alpha": 98.45, "beta": 98.59, "gamma": 111.13}, "sites": [["Sr", "2i", 0.2008, 0.215, 0.359], ["Mn", "2i", 0.1031, 0.6429, 0.1924], ["Mn", "2i", 0.3985, 0.3578, 0.8232], ["As", "2i", 0.3162, 0.6949, 0.8963], ["N", "2i", 0.0584, 0.1902, 0.7069], ["N", "2i", 0.3876, 0.6248, 0.3458]], "relaxed_in": "r²SCAN", "starting_structure": "a calculated one from the Alexandria database"}, "ground_state": {"method": "r²SCAN", "program": "dft", "energy_above_hull_meV_per_atom": 209, "band_gap_eV": 0.14, "magnetic_order": "antiferromagnetic"}, "notes_on_the_results": {"notes": ["The remaining notes are on the crystal's structure and ground state.", "The crystal's relaxation began in space group P2_1/m with 12 atoms in the primitive cell, and didn't keep that symmetry.", "Calculated moments can open a gap as narrow as this crystal's in one that is really a metal, as r²SCAN's do in TaSe₂, though a real gap may also be wider."]}, "run_times": {"this_property": ["HSE06 single point with band energies, 2 runs (12 atoms, 36 k-points, spin-polarised): 95 s (bands at 7 k-points) and 3.7 min (bands at 10 k-points) on 16 vCPUs (Intel Xeon).", "PBEsol+U single point (12 atoms, 12 k-points, spin-polarised): 11 s on 4 vCPUs (Intel Xeon).", "PBEsol+U single point (12 atoms, 12 k-points, spin-polarised): 9 s on 16 vCPUs (Intel Xeon).", "PBEsol+U search for the lowest filling of the orbitals (12 atoms, 12 k-points, spin-polarised, light settings): 17 s on 4 vCPUs (Intel Xeon).", "HSE06 single point (12 atoms, 36 k-points, spin-polarised): 6.2 min on 16 vCPUs (Intel Xeon).", "Together these used 3.1 vCPU-hours."]}}